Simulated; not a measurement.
{"formula": "SeF", "space_group": "P1", "property": "spin–orbit splittings at the band edges", "method": {"name": "r²SCAN with spin–orbit coupling", "program": "dft", "known_error": "In our tests on 11 semiconductors with no atom heavier than tellurium, r²SCAN's split-off energies were typically 5% under the measured ones (in Carrier and Wei, arXiv:cond-mat/0403409), while its gaps are usually too narrow, and its spin splittings have had only one test against measurement (Sakano et al., arXiv:1205.3005)."}, "notes": ["The bands, and so the gap, were made self-consistent with spin–orbit coupling, with no atom moved.", "Coordinates of k are in the reciprocal axes of the conventional cell.", "The remaining notes are on the crystal's structure and ground state.", "The gap of a halide in r²SCAN+rVV10 is typically 25 to 35% too narrow, by our tests."], "caution": "The crystal's structure or ground state is in some doubt; see the notes after the results.", "structure": {"cell": {"a": 4.84, "b": 4.476, "c": 8.126, "alpha": 85.95, "beta": 69.21, "gamma": 83.68}, "sites": [["Se", "1a", 0, 0, 0], ["Se", "1a", 0.3044, 0.6452, 0.4569], ["Se", "1a", 0.4995, 0.6561, 0.6843], ["Se", "1a", 0.8798, 0.9794, 0.5654], ["F", "1a", -0.0437, 0.36, 0.8847], ["F", "1a", 0.3178, 0.1296, 0.0058], ["F", "1a", 0.7604, 0.1733, 0.1858], ["F", "1a", 1.0683, 0.7006, 0.1444]], "relaxed_in": "r²SCAN+rVV10", "starting_structure": "a calculated one from the Alexandria database"}, "values": {"r²SCAN_gap_without_the_coupling_eV": 1.94, "r²SCAN_gap_with_the_coupling_eV": 1.82, "valence_top_at": "near k = (−0.39, 0.41, 0.05)", "conduction_bottom_at": "near k = (0.45, −0.31, 0.51)", "valence_spin_splitting_meV": 160, "conduction_spin_splitting_meV": 43}, "ground_state": {"method": "r²SCAN+rVV10", "program": "dft", "energy_above_hull_meV_per_atom": 33, "magnetic_order": "none"}, "notes_on_the_results": {"notes": ["Without the coupling, neither edge is a threefold level that lies clear of the other bands, so no split-off energy is given.", "Spins at the valence edge: the band's two branches lie 163 meV apart, with their spins roughly along [1 0 0]. The edge is a valley away from the k-points at which time reversal makes them meet, so it has no linear coefficient. Of such points the band comes nearest to the edge at the zone-boundary point k = (0.5, 0.5, 0), 112 meV lower, near which its branches part by 2αk, with α of 0.70 eV Å roughly along [3 −1 0], 0.11 along [1 3 −1], and next to nothing at right angles to both.", "Spins at the conduction edge: the band's two branches lie 43 meV apart, with their spins roughly along [1 3 −1]. The edge is a valley away from the k-points at which time reversal makes them meet, so it has no linear coefficient. Of such points the band comes nearest to the edge at the zone-boundary point k = (0.5, 0.5, 0.5), 92 meV higher, near which its branches part by 2αk, with α of 0.22 eV Å roughly along [3 −1 −1], 0.10 roughly along [1 3 1], and next to nothing at right angles to both.", "The remaining notes are on the crystal's structure and ground state.", "The crystal's relaxation moved far from the starting structure."]}, "run_times": {"this_property": ["r²SCAN single point (8 atoms, 72 k-points): 16 s on 4 vCPUs (AMD EPYC).", "r²SCAN single point (8 atoms, 270 k-points): 12 s on 16 vCPUs (AMD EPYC).", "r²SCAN single point with band energies (8 atoms, 72 k-points, bands at 202 k-points): 16 s on 16 vCPUs (AMD EPYC).", "r²SCAN single point with band energies, 2 runs (8 atoms, 72 k-points): 15 s (bands at 31 k-points) and 17 s (bands at 15 k-points) on 4 vCPUs (AMD EPYC).", "r²SCAN+SOC single point with band energies (8 atoms, 72 k-points, with a search for the band edges over many further k-points): 30 s on 16 vCPUs (AMD EPYC).", "Together these used 19 vCPU-minutes."]}}